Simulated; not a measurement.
{"formula": "ZrTi2Ru", "space_group": "P4/mmm", "property": "orbital make-up of the electronic states", "method": {"name": "r²SCAN, with Löwdin's projections of the states", "program": "our DFT code", "known_error": "In our tests on 61 crystals, our DFT code and VASP agreed within 0.05 eV on a centre and 1 point on a share nine times in ten, but another choice of orbitals often changes a share by 10 to 60% of itself, and typically moves a centre by 0.1 eV, or by 0.3 for an early metal's d and 0.7 for a metal's p."}, "notes": ["Our DFT code projects the states on free atoms' orbitals, made orthogonal by Löwdin's method, and our own script averages over energy, so counts and shares are approximate.", "A shell's centre is the mean energy of the middle 80% of its filled states, over all its element's atoms, and its marks are the means around their 10% and 90% points. Its count includes its share of the bonds, so a formally empty shell has one too.", "Energies are from the Fermi level, and states are counted down to −12 eV, or −17 for Zr 4d and Ti 3d. A shell may have gaps between its marks, so its centre is a mean and needn't be a level. Weight in a distant band can pull a mark far out, and the centre too.", "Densities of states are of both spins, and are converged to about 5%, except beside narrow peaks and in dips. Those at the Fermi level are averaged over about 0.1 eV, so beside a steep edge they take in its tail.", "The rest of the states lies in shells that aren't named, such as most elements' outer s, or in no orbital, as between the atoms. Most metals' empty p shells aren't projected on, so their neighbours' counts and shares take in part of that weight."], "values": {"filled_shells": {"Zr 4d": {"electrons_per_atom": 3.4, "centre_eV": -1.28, "lower_mark_eV": -3.0, "upper_mark_eV": -0.3}, "Ti 3d": {"electrons_per_atom": 2.8, "centre_eV": -1.74, "lower_mark_eV": -3.7, "upper_mark_eV": -0.2}, "Ru 4d": {"electrons_per_atom": 7.4, "centre_eV": -2.86, "lower_mark_eV": -4.1, "upper_mark_eV": -1.4}}, "states_at_the_fermi_level_per_eV_per_atom": 0.88, "mean_states_per_eV_per_atom_in_ranges_from_the_fermi_level": {"−1.5 to 0 eV": 1.03, "−0.3 to 0 eV": 1.17, "0 to 0.3 eV": 0.76, "0 to 1.5 eV": 1.03}, "shares_at_the_fermi_level_percent": {"Ti 3d": 54, "Zr 4d": 25, "Ru 4d": 7, "the rest": 15}, "states_at_the_fermi_level_per_eV_per_atom_of_its_element": {"Zr 4d": 0.87, "Ti 3d": 0.96, "Ru 4d": 0.23}}, "structure": {"cell": {"a": 3.104, "c": 7.104}, "sites": [["Zr", "1a", 0, 0, 0], ["Ti", "2h", 0.5, 0.5, 0.2899], ["Ru", "1b", 0, 0, 0.5]], "relaxed_in": "r²SCAN", "starting_structure": "a calculated one from the Alexandria database"}, "ground_state": {"method": "r²SCAN", "program": "our DFT code", "energy_above_hull_meV_per_atom": 63, "magnetic_order": "none"}, "notes_on_the_results": {"notes": ["Within 1.5 eV of the Fermi level the density of states, per eV and atom and averaged over about 0.1 eV, is highest (1.90) at the upper end of that range. Within 1.5 eV of the Fermi level it is lowest (0.64) at +0.80 eV."]}, "run_times": {"this_property": ["Our DFT code, r²SCAN single point with density of states (4 atoms, 605 k-points, 4,410-point k-mesh for the density of states): 19 s on 4 vCPUs (Intel Xeon)."]}}